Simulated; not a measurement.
{"formula": "ZrTi3Fe2", "space_group": "P4/mmm", "property": "orbital make-up of the electronic states", "method": {"name": "r²SCAN, with Löwdin's projections of the states", "program": "our DFT code", "known_error": "In our tests on 61 crystals, our DFT code and VASP agreed within 0.05 eV on a centre and 1 point on a share nine times in ten, but another choice of orbitals often changes a share by 10 to 60% of itself, and typically moves a centre by 0.1 eV, or by 0.3 for an early metal's d and 0.7 for a metal's p."}, "notes": ["Our DFT code projects the states on free atoms' orbitals, made orthogonal by Löwdin's method, and our own script averages over energy, so counts and shares are approximate.", "A shell's centre is the mean energy of the middle 80% of its filled states, over all its element's atoms, and its marks are the means around their 10% and 90% points. Its count includes its share of the bonds, so a formally empty shell has one too.", "Energies are from the Fermi level, and states are counted down to −12 eV, or −17 for Zr 4d and Ti 3d. A shell may have gaps between its marks, so its centre is a mean and needn't be a level. Weight in a distant band can pull a mark far out, and the centre too.", "Densities of states are of both spins, and are converged to about 5%, except beside narrow peaks and in dips. Those at the Fermi level are averaged over about 0.1 eV, so beside a steep edge they take in its tail.", "The rest of the states lies in shells that aren't named, such as most elements' outer s, or in no orbital, as between the atoms. Most metals' empty p shells aren't projected on, so their neighbours' counts and shares take in part of that weight.", "The remaining notes are on the crystal's structure and ground state.", "r²SCAN puts the magnetic metals Cr, Fe and Co too low in energy beside many of their compounds, so one that has been made can seem unstable, most of all where that element is among its competing phases.", "r²SCAN can give a metal moments that are too large, or that the real one lacks, and can choose the wrong order."], "values": {"filled_shells": {"Zr 4d": {"electrons_per_atom": 3.4, "centre_eV": -1.3, "lower_mark_eV": -2.9, "upper_mark_eV": -0.2}, "Ti 3d": {"electrons_per_atom": 2.9, "centre_eV": -1.78, "lower_mark_eV": -3.4, "upper_mark_eV": -0.4}, "Fe 3d": {"electrons_per_atom": 6.9, "centre_eV": -1.93, "lower_mark_eV": -3.2, "upper_mark_eV": -0.7}}, "states_at_the_fermi_level_per_eV_per_atom": 0.91, "mean_states_per_eV_per_atom_in_ranges_from_the_fermi_level": {"−1.5 to 0 eV": 1.27, "−0.3 to 0 eV": 0.94, "0 to 0.3 eV": 0.84, "0 to 1.5 eV": 0.98}, "shares_at_the_fermi_level_percent": {"Ti 3d": 45, "Zr 4d": 24, "Fe 3d": 17, "the rest": 15}, "states_at_the_fermi_level_per_eV_per_atom_of_its_element": {"Zr 4d": 1.29, "Ti 3d": 0.81, "Fe 3d": 0.47}}, "structure": {"cell": {"a": 3.036, "c": 10.119}, "sites": [["Zr", "1a", 0, 0, 0], ["Ti", "1d", 0.5, 0.5, 0.5], ["Ti", "2h", 0.5, 0.5, 0.2149], ["Fe", "2g", 0, 0, 0.3521]], "relaxed_in": "r²SCAN", "starting_structure": "a calculated one from the Alexandria database"}, "ground_state": {"method": "r²SCAN", "program": "our DFT code", "energy_above_hull_meV_per_atom": 58, "magnetic_order": "ferrimagnetic"}, "notes_on_the_results": {"notes": ["Within 1.5 eV of the Fermi level the density of states, per eV and atom and averaged over about 0.1 eV, is highest (1.91) at the lower end of that range. Within 1.5 eV of the Fermi level it is lowest (0.73) at +0.65 eV."]}, "run_times": {"this_property": ["Our DFT code, r²SCAN single point with density of states (6 atoms, 576 k-points, 3,388-point k-mesh for the density of states, spin-polarised): 35 s on 16 vCPUs (Intel Xeon)."]}}